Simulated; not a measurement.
{"property": "core-level binding energies and their shifts (XPS)", "surface": "bare TiN(100)", "species": "aniline (aniline), adsorbed whole. Its N is bonded to 1 Ti of the surface.", "structure_from": "r²SCAN+rVV10 in our DFT code relaxed it, after a search with a learned potential. It's the lowest structure found in which the adsorbate stays whole, and its reactions, which may lead lower, weren't searched for. In that functional it lies at -1.35 eV from the clean slab and the free adsorbate.", "series": ["Core levels after adsorption of ammonia and the primary amines, RNH2, on bare TiN(100), changing the group R", "Core levels after adsorption of substituted benzenes on bare TiN(100), changing the substituent", "Core levels after adsorption of aniline on the bare (100) faces of cubic nitrides and carbides, changing the compound", "Core levels after adsorption of aniline on the metals, nitrides and oxides that meet in selective deposition, changing the surface"], "slab": "The slab was cut from the bulk crystal, with 4 atomic layers. The lowest 2 are held at the bulk's places. Here its cell has 52 Ti, 53 N, 6 C and 7 H in all, on 1.16 nm², which makes 0.86 of the added species per nm².", "definition": "A binding energy is the energy that takes one electron out of that atom's core shell, with the other electrons relaxed and the nuclei held, as in the main line of an X-ray photoelectron spectrum (XPS). It counts from the Fermi level. For a shift from a gas, the clean face's work function is added. A shift is this line less the other, so that a positive one is a higher binding energy. Its initial-state part is the change in the depth of the shell's Kohn–Sham level without a hole, and its final-state part is the rest, which is negative where the hole is better screened. Satellites, multiplets and vibrations are left out.", "method": "Plane-wave PAW DFT in VASP 6.6.1, in r²SCAN, RPBE and PBEsol, all on that one structure, with a cutoff of 450 eV, real-space projectors, Gaussian smearing of 0.15 eV, a Γ-centred 3×3 mesh, and the Coulomb kernel cut off across the vacuum. The PAW files are Ti_sv, N_GW, C and H. Each energy is the difference of two self-consistent total energies, with and without the hole (ΔSCF). The hole is spherical and has no spin, and the rest of the core is frozen. The runs have no spin. The electron goes to the Fermi level. Our own classical correction, for a charge and its mirror image with the calculated dipole, takes out the repulsion of the hole's periodic images. Charges are Bader's, from critic2, and count the hole's own. They're only a rough guide to a shift, since a hole makes its atom's basin swell, and the border between two atoms of one element moves easily. So a species' gain of Bader electrons overstates what the hole draws from the slab, most of all where its atom is bonded to the surface. A bond here is a distance within about 0.4 Å of the sum of two covalent radii.", "scale": "The calculation gives only differences, so each functional is made to match one measured line of each element, which no shift depends on: N 1s at 405.52 eV in NH3 gas (as given by Jana and Herbert, 2023); C 1s at 290.84 eV in CH4 gas (as given by Wang and Chong, 2025); Ti 2p3/2 at 453.8 eV from the Fermi level in titanium (as given by the X-Ray Data Booklet).", "known_errors": "Our lab check was on faces of metals, clean and with atoms or small molecules. r²SCAN missed 19 measured shifts of the substrate's own top atoms by 0.07 eV on average, or 20% of their mean size (RPBE by 0.06 eV and PBEsol by 0.06 eV), and by 0.1 at most, and had the right sign in 15 of the 15 of 0.2 eV or more. It missed 34 binding energies by 0.20 eV on average, or 0.05% (RPBE by 0.26 eV and PBEsol by 0.27 eV), and by 0.7 at most. In a change of those from one species or surface to another it missed by 0.29 eV, or 23% of the changes' mean size. That met our own marks. It had no case like this one, with such a species on this sort of substrate, so these values' errors may be larger. The scale of Ti is set in a metallic crystal, and carries over to other materials less well. On such scales r²SCAN's binding energies of gases were off from measurements by -0.1 to +0.1 eV for Sn, -1.2 to -0.3 eV for Ti, -1.1 to -0.3 eV for Cr, +0.3 to +0.4 eV for Fe and +0.2 to +0.9 eV for Co (at most 0.3%), and no other element was tested. A distance between such a line and another element's has that error too, and shifts between like compounds should be surer. On the molecules by which we chose the PAW files, r²SCAN's shifts differed on average from those of all-electron PySCF, whose whole core relaxes, by 0.04 eV for N (1%; 8 molecules; 0.02 eV in the final-state part alone), 0.05 eV for C (1%; 10 molecules; 0.03 eV in the final-state part alone) and 0.09 eV for Ti (3%; 3 molecules; 0.10 eV in the final-state part alone). In tests on Al, Cu or Ru, a line moved by 0.02 eV on average and 0.07 at most with the holes twice as far apart, at the same coverage (6 holes, in PBEsol); by 0.01 eV on average and 0.02 at most with a finer k-mesh (6 holes, in PBEsol); by 0.04 eV on average and 0.14 at most with a cutoff of 600 eV and exact projectors (6 holes, in r²SCAN). At the top of a tall species the holes' distance moved one by 0.11 eV. No thicker slab of a metal was tested. No shift of a surface species from a free molecule was checked against measurements, and such a one also has the error of the face's vacuum level. The lines are for this coverage, and include the field of the species in the other cells. In three PBEsol tests outside metals, a quarter of the coverage moved a line by 0.14 to 0.37 eV, or 14 to 27% of the species' change to the vacuum level. A line also depends on its structure: bonds 0.02 Å shorter moved one molecule's Hf 4f by 0.22 eV.", "substrate": {"about": "Its own lines are of a hole in a supercell of 128 atoms of the bulk crystal, at the slab's calculated lattice. The scales' crystals have lattices of their own, so even a pure metal's line can differ a little from the one that sets its scale.", "binding_energy_eV": {"Ti 2p3/2": {"r²SCAN": 454.73, "RPBE": 454.75, "PBEsol": 454.76}, "N 1s": {"r²SCAN": 397.22, "RPBE": 397.22, "PBEsol": 397.43}}, "clean_face's_work_function_eV": {"r²SCAN": 2.71, "RPBE": 2.63, "PBEsol": 2.91}, "work_function_with_the_species_in_r²SCAN_eV": 2.27}, "lines": [{"line": "N 1s", "atom": "N1", "which_is": "N in aniline, bonded to 2 H and C, and to Ti of the surface", "atoms_like_it_with_itself": 1, "bond_lengths_ang": {"H": [1.01, 1.01], "C": [1.41], "surface Ti": [2.37]}, "height_over_the_clean_face's_outermost_heavy_atom_ang": 2.3, "binding_energy_eV": {"r²SCAN": 401.25, "RPBE": 401.1, "PBEsol": 401.12}, "shifts": [{"from": "the substrate's own line", "eV": {"r²SCAN": 4.03, "RPBE": 3.88, "PBEsol": 3.68}, "initial-state_part_in_r²SCAN_eV": 2.37, "final-state_part_in_r²SCAN_eV": 1.66}, {"from": "free aniline's N bonded to 2 H and C", "eV": {"r²SCAN": -1.32, "RPBE": -1.48, "PBEsol": -1.28}, "initial-state_part_in_r²SCAN_eV": 1.23, "final-state_part_in_r²SCAN_eV": -2.55}], "in_r²SCAN": {"bader_charge_without_and_with_the_hole_e": [-1.29, -1.34], "species'_gain_of_bader_electrons_with_the_hole": 0.78, "correction_for_the_hole's_images_already_included_eV": 0.0}}, {"line": "C 1s", "atom": "C2", "which_is": "C in aniline, bonded to 2 C and N", "atoms_like_it_with_itself": 1, "bond_lengths_ang": {"C": [1.39, 1.4], "N": [1.41]}, "height_over_the_clean_face's_outermost_heavy_atom_ang": 2.7, "binding_energy_eV": {"r²SCAN": 286.18, "RPBE": 286.04, "PBEsol": 286.17}, "shifts": [{"from": "free aniline's C bonded to N and 2 C", "eV": {"r²SCAN": -2.45, "RPBE": -2.53, "PBEsol": -2.33}, "initial-state_part_in_r²SCAN_eV": 0.88, "final-state_part_in_r²SCAN_eV": -3.33}], "in_r²SCAN": {"bader_charge_without_and_with_the_hole_e": [0.31, -0.87], "species'_gain_of_bader_electrons_with_the_hole": 1.04, "correction_for_the_hole's_images_already_included_eV": 0.0}}, {"line": "C 1s", "atom": "C3", "which_is": "C in aniline, bonded to H and 2 C", "atoms_like_it_with_itself": 5, "bond_lengths_ang": {"H": [1.09], "C": [1.39, 1.39]}, "height_over_the_clean_face's_outermost_heavy_atom_ang": 2.9, "binding_energy_eV": {"r²SCAN": 285.2, "RPBE": 285.08, "PBEsol": 285.17}, "shifts": [{"from": "free aniline's C bonded to H and 2 C (the one at 289.86 eV in r²SCAN, 1.39 and 1.40 Å from its heavy neighbours)", "eV": {"r²SCAN": -1.96, "RPBE": -2.06, "PBEsol": -1.88}, "initial-state_part_in_r²SCAN_eV": 0.88, "final-state_part_in_r²SCAN_eV": -2.84}], "in_r²SCAN": {"bader_charge_without_and_with_the_hole_e": [-0.03, -1.32], "species'_gain_of_bader_electrons_with_the_hole": 0.94, "range_of_the_like_atoms'_initial-state_shifts_from_this_one_eV": [-0.12, 0.13], "correction_for_the_hole's_images_already_included_eV": 0.0}}, {"line": "Ti 2p3/2", "atom": "Ti4", "which_is": "surface Ti bonded to 5 N, and to N of the species", "atoms_like_it_with_itself": 1, "bond_lengths_ang": {"N": [2.06, 2.12, 2.12, 2.12, 2.13], "species N": [2.37]}, "height_over_the_clean_face's_outermost_heavy_atom_ang": -0.1, "binding_energy_eV": {"r²SCAN": 454.83, "RPBE": 454.83, "PBEsol": 454.83}, "shifts": [{"from": "the substrate's own line", "eV": {"r²SCAN": 0.1, "RPBE": 0.07, "PBEsol": 0.07}, "initial-state_part_in_r²SCAN_eV": 0.18, "final-state_part_in_r²SCAN_eV": -0.08}], "in_r²SCAN": {"bader_charge_without_and_with_the_hole_e": [1.84, 1.47], "correction_for_the_hole's_images_already_included_eV": 0.0}}], "agreement_of_the_functionals": {"shifts_whose_sign_they_agree_on": 4, "shifts_whose_sign_they_disagree_on": 0, "other_shifts_within_0.1_eV_of_zero_in_one_or_more": 1, "their_mean_span": "0.19 eV, or 10% of the shifts' mean size"}, "clean_face's_top_atoms'_binding_energies_in_r²SCAN_eV": ["N bonded to 5 Ti, 0.0 Å deep: 396.83", "Ti bonded to 5 N, 0.2 Å deep: 454.80", "N bonded to 6 Ti, 2.2 Å deep: 397.44", "Ti bonded to 6 N, 2.2 Å deep: 454.55"], "structure": {"about": "In Å, with z along the outward normal. The atoms with lines are numbered, and the rest of the species and the slab's nearest atoms follow.", "cell_ang": [[10.77, 0.0, 0.0], [0.0, 10.77, 0.0], [0.0, 0.0, 20.0]], "atoms": ["N1 0.00 0.00 0.00", "C2 0.46 -1.26 0.43", "C3 -0.44 -2.31 0.59", "Ti4 0.00 0.03 -2.37", "C 0.03 -3.61 0.78", "C 1.39 -3.86 0.83", "C 2.29 -2.80 0.73", "C 1.83 -1.50 0.53", "H 0.60 0.77 0.27", "H -0.96 0.19 0.25", "H -1.51 -2.12 0.53", "H -0.68 -4.42 0.86", "H 1.76 -4.87 0.97", "H 3.36 -2.98 0.79", "H 2.53 -0.68 0.43", "N 0.00 0.03 -4.43", "N -2.08 -0.39 -2.27", "N -0.42 2.11 -2.27", "N 2.08 0.45 -2.28", "N 0.42 -2.05 -2.35", "Ti 2.06 0.43 -4.43", "Ti -2.06 -0.38 -4.43", "Ti -0.41 2.09 -4.44", "Ti 0.42 -2.03 -4.44", "Ti -2.49 1.69 -2.44", "Ti -1.65 -2.46 -2.43", "Ti 1.66 2.52 -2.44", "Ti 2.48 -1.64 -2.41", "N -1.25 -4.53 -2.28", "N 2.90 -3.71 -2.30", "Ti 0.83 -4.12 -2.42", "N 4.56 -1.21 -2.27", "N 1.24 4.58 -2.28"]}, "run_times": ["the ground state of a slab in VASP, in PBEsol and then RPBE and then r²SCAN (118 atoms): 3,223 s on 16 vCPUs (AMD EPYC).", "a core hole of a slab in VASP, in PBEsol and then RPBE and then r²SCAN, 4 runs (118 atoms): 2,004 to 4,067 s each on 16 vCPUs (AMD EPYC, Intel Xeon)."]}